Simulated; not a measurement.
{"series": "Permittivity and gap: perovskite BaTiO₃ with 6 M for Ba and 6 Al for Ti in 8 formula units, with its cations in a quasi-random order, stress-free", "what_changes": "M", "about": "These values are gathered from the members' own records, and the series may have further members that aren't given here. A pair of members is compared in the methods that have both. The methods disagree on it if two put it in opposite orders, each by more than any stated margin, and it's otherwise too close to tell if one is within that margin. Signs are counted likewise. A percentage is null where the mean size is within the margin. Agreement between methods doesn't show that they're right.", "quantities": [{"quantity": "1000 over the mean static permittivity", "methods_and_checks": ["DFT in VASP at 0 K, in small ordered cells, from structures that the learned potential PET-MAD proposed. Each functional has its own relaxations. A ferroelectric cell's permittivity is that of one frozen domain. So a dopant or strain that makes it more polar can lower it here, and yet raise it at room temperature, by bringing the Curie point nearer. No such permittivity has a check against measurements. Of the checks against measurements that bear on such cells, r²SCAN+rVV10 passed 2 and missed 1, as the members' records say. It missed the check of changes with doping and alloying. A doped cell is one arrangement in one shape of cell, either of which can decide the sign of a change."], "members": [{"member": "La", "note": "As the cell repeats, its remaining Ba and Ti atoms form endless rows of sites under 4 Å apart.", "r²SCAN+rVV10": 29.2, "PBEsol": 27.3, "LDA": 30.4}, {"member": "Nd", "note": "As the cell repeats, its remaining Ba and Ti atoms form endless rows of sites under 4 Å apart. By formal charges, its ions' shifts give a polarisation in µC/cm² of 1 in r²SCAN+rVV10, 1.2 in PBEsol and 1 in the LDA. Its own record lists a doubt.", "r²SCAN+rVV10": 30.4, "PBEsol": 27.2, "LDA": 31.7}, {"member": "Y", "note": "As the cell repeats, its remaining Ba and Ti atoms form endless rows of sites under 4 Å apart. By formal charges, its ions' shifts give a polarisation in µC/cm² of 1.2 in r²SCAN+rVV10, 5.5 in PBEsol and 4.2 in the LDA. Its own record lists a doubt."}]}, {"quantity": "the permittivity between fields of ±1 MV/cm along the most polarisable axis", "methods_and_checks": ["DFT in VASP at 0 K, in small ordered cells, from structures that the learned potential PET-MAD proposed. Each functional has its own relaxations. For such cells it has no check against measurements. A doped cell is one arrangement in one shape of cell, either of which can decide the sign of a change."], "members": [{"member": "La", "note": "As the cell repeats, its remaining Ba and Ti atoms form endless rows of sites under 4 Å apart.", "r²SCAN+rVV10": 39.0, "PBEsol": 42.7, "LDA": 37.6}, {"member": "Nd", "note": "As the cell repeats, its remaining Ba and Ti atoms form endless rows of sites under 4 Å apart. Its own record lists a doubt.", "r²SCAN+rVV10": 36.6, "PBEsol": 37.3, "LDA": 34.0}, {"member": "Y", "note": "As the cell repeats, its remaining Ba and Ti atoms form endless rows of sites under 4 Å apart. Its own record lists a doubt."}]}, {"quantity": "the gap, in eV", "methods_and_checks": ["DFT in VASP at 0 K, in small ordered cells, from structures that the learned potential PET-MAD proposed. Each functional has its own relaxations, but for the hybrids and any G₀W₀, which are on the r²SCAN+rVV10 structures. Of the checks against measurements that bear on such cells, HSE06 passed 1 and missed none, as the members' records say. A doped cell is one arrangement in one shape of cell, either of which can decide the sign of a change."], "members": [{"member": "La", "note": "As the cell repeats, its remaining Ba and Ti atoms form endless rows of sites under 4 Å apart.", "r²SCAN+rVV10": 2.99, "PBEsol": 2.67, "LDA": 2.67, "HSE06": 4.18, "dielectric-dependent hybrid": 4.41}, {"member": "Nd", "note": "As the cell repeats, its remaining Ba and Ti atoms form endless rows of sites under 4 Å apart. Its own record lists a doubt.", "r²SCAN+rVV10": 3.02, "PBEsol": 2.68, "LDA": 2.69, "HSE06": 4.23, "dielectric-dependent hybrid": 4.5}, {"member": "Y", "note": "As the cell repeats, its remaining Ba and Ti atoms form endless rows of sites under 4 Å apart. Its own record lists a doubt.", "r²SCAN+rVV10": 3.23, "PBEsol": 2.91, "LDA": 2.91, "HSE06": 4.45, "dielectric-dependent hybrid": 4.81}], "agreement": {"margin": 0.02, "all methods": {"on_each_member's_sign": {"agree": 3, "disagree": 0}, "on_each_pair's_order": {"agree": 2, "disagree": 0, "too_close_to_tell": 1}}, "PBEsol against r²SCAN+rVV10": {"on_each_member's_sign": {"agree": 3, "disagree": 0}, "on_each_pair's_order": {"agree": 2, "disagree": 0, "too_close_to_tell": 1}, "mean_difference": -0.327, "mean_absolute_difference_as_percent_of_the_mean_size": 10.6, "mean_absolute_difference_in_changes_between_members_as_percent_of_their_mean_size": 8.3}, "LDA against r²SCAN+rVV10": {"on_each_member's_sign": {"agree": 3, "disagree": 0}, "on_each_pair's_order": {"agree": 2, "disagree": 0, "too_close_to_tell": 1}, "mean_difference": -0.323, "mean_absolute_difference_as_percent_of_the_mean_size": 10.5}, "HSE06 against r²SCAN+rVV10": {"on_each_member's_sign": {"agree": 3, "disagree": 0}, "on_each_pair's_order": {"agree": 3, "disagree": 0}, "mean_difference": 1.21, "mean_absolute_difference_as_percent_of_the_mean_size": 39.2, "mean_absolute_difference_in_changes_between_members_as_percent_of_their_mean_size": 12.5}, "dielectric-dependent hybrid against r²SCAN+rVV10": {"on_each_member's_sign": {"agree": 3, "disagree": 0}, "on_each_pair's_order": {"agree": 3, "disagree": 0}, "mean_difference": 1.49, "mean_absolute_difference_as_percent_of_the_mean_size": 48.5, "mean_absolute_difference_in_changes_between_members_as_percent_of_their_mean_size": 66.7}}}]}